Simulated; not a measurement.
{"formula": "CsTl2TaO4", "space_group": "Imm2", "property": "effective masses", "method": {"name": "r²SCAN without spin–orbit coupling or phonons, as the bare bands' conductivity masses, averaged over each edge's carriers at 300 K", "program": "The DFT code and BoltzTraP2 26.3.1", "known_error": "In our tests against HSE06 with spin–orbit coupling, r²SCAN's mean masses were 8% off for the electrons of 12 semiconductors and 13% off for the holes of nine, which were mostly too light."}, "notes": ["A carrier's mass is the harmonic mean over directions.", "The distance to the next band is the least at one k-point, among the states within 0.1 eV of the edge.", "Spin–orbit coupling on its heavy atoms can change the masses markedly.", "Coordinates of k are in the reciprocal axes of the conventional cell.", "The remaining notes are on the crystal's structure and ground state.", "In a wide-gap oxide of Ti, V, Nb, Ta, Mo or W, the gap in r²SCAN is typically 0 to 15% below the measured edge of absorption, by our tests."], "structure": {"cell": {"a": 6.281, "b": 8.751, "c": 6.941}, "sites": [["Cs", "2a", 0, 0, 0], ["Tl", "4d", 0, 0.2147, 0.5178], ["Ta", "2b", 0, 0.5, 0.9869], ["O", "4c", 0.2492, 0, 0.6317], ["O", "4d", 0, 0.3263, 0.8361]], "relaxed_in": "r²SCAN", "starting_structure": "a calculated one from the Open Quantum Materials Database"}, "values": {"electron_mass_mₑ": 0.6, "electron_masses_by_direction_mₑ": {"along b": 0.38, "along a": 0.71, "along c": 1.0}, "electron_density_of_states_mass_mₑ": 0.71, "effective_density_of_conduction_states_at_300_K_per_cm3": 1.5e+19, "conduction_bottom_at": "zone-boundary point k = (0, 1, 0)", "distance_to_the_next_conduction_band_eV": 1.06, "hole_mass_mₑ": 1.9, "hole_masses_by_direction_mₑ": {"along b": 0.92, "along a": 3.3, "along c": 5.6}, "hole_density_of_states_mass_mₑ": 2.7, "effective_density_of_valence_states_at_300_K_per_cm3": 1.1e+20, "valence_top_at": "zone-boundary point k = (0, 1, 0)", "distance_to_the_next_valence_band_eV": 0.37}, "ground_state": {"method": "r²SCAN", "program": "dft", "energy_above_hull_meV_per_atom": 48, "magnetic_order": "none"}, "run_times": {"this_property": ["r²SCAN single point with band energies, 2 runs (8 atoms, 48 k-points): 13 s (bands at 54 k-points) and 21 s (bands at 48 k-points) on 4 vCPUs (Intel Xeon).", "r²SCAN single point with band energies, 4 runs (8 atoms, 48 k-points): from 12 s (bands at 232 k-points) to 22 s (bands at 227 k-points) on 16 vCPUs, summing to 68 s.", "BoltzTraP2, band interpolation and Boltzmann transport (8 atoms, 3 bands, 533 irreducible k-points): 26 s on 4 vCPUs (AMD EPYC).", "Together these used 22 vCPU-minutes."]}}